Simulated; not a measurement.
{"property": "hyperfine couplings of a paramagnetic defect, as ESR and ENDOR would see them", "host": "rutile SnO₂", "formula": "SnO2", "defect": "Al on a site of Sn next to N on a site of O", "symbol": "Al_Sn–N_O", "charge": -1, "spin_S": "1/2", "method": "Every coupling is calculated by DFT, and not measured, in the plane-wave PAW program VASP 6.6.1 (a patched build), with the tensors as in Szász, Hornos, Marsman and Gali (Phys. Rev. B 88, 075202). Each is under its method's name: the screened hybrid HSE06; DD-PBE0, an unscreened hybrid with a share of 1/ε∞ = 0.243 of exact exchange (with ε∞ from r²SCAN in our DFT code); the meta-GGA r²SCAN; or the GGA PBEsol. With less exact exchange a trapped carrier tends to spread further. The cell has 120 sites, on r²SCAN's lattice from our DFT code, with the Γ point alone, a cutoff of 400 eV and the PAW files Al_GW, N, O and Sn_d_GW. The starting structure and the spin came from an earlier search over sites, shapes and spins, in r²SCAN and HSE06 in our DFT code. HSE06 relaxed it at that spin, aiming at forces under 0.05 eV/Å. Each method was then made self-consistent at that one structure and spin, from HSE06's orbitals. The contact term includes VASP's perturbative term for the core's polarisation at N and O, which VASP finds with a GGA's potential in every method. It leaves out the frozen core's polarisation at Al and Sn. The calculation is scalar-relativistic, with no spin–orbit coupling, and so has no g shift and no orbital term. It has no vibrations either. Nuclear spins, moments and abundances are from EasySpin's table, after Stone (IAEA INDC(NDS)-0658 and 0650).", "lab_check": "For nuclei other than transition-metal guests' own, the method passed its check against 73 measured couplings of 45 centres: HSE06's median error in a coupling's size was 7%, with 65 within 30%. DD-PBE0's was 7%, r²SCAN's 10% and PBEsol's 19%. HSE06's median error in 16 measured quadrupole couplings' sizes was 8%, and 58 of 71 centres had the point group of their source's model. Signs weren't checked, and many of the measured values were read from abstracts or from others' tables. Another 8 measured centres have no finished calculation.", "known_error": "In tests in HSE06 on a few centres, the largest coupling of the atom with the most spin changed by up to 7% in a cell twice as large (5 centres, in SiC, AlN, Si₃N₄ and HfO₂), by up to 3% with a higher cutoff and finer grids (9 centres), and by under 1% when relaxed further (10). In the first two of those tests, weaker couplings changed by up to 11% and 6%. All of those were at the Γ point. For five more centres in smaller cells of InGaZnO₄, In₂O₃ and ZnO, three of them at a mean-value point, the higher cutoff and finer grids changed none by over 4%. In narrower gaps the spin reaches further, and the errors are larger: for Se⁺ in Si, in PBEsol, 512 sites on a mesh changed the nearest Si's coupling by about 20%, and a weaker one by over a factor of two. Each PAW file was tested on a few small radicals or free ions, against all-electron X2C in PySCF in the same functional, with the coupling's operator by our own code. Each isotope below has VASP's error in a for the worst test with s-like spin, and for the worst with pure p or d spin, whose a comes from polarisation alone, where there was such a test. Those errors are percentages of the all-electron HSE06 value, and a positive one lies on the side away from zero. With p or d spin, much of r²SCAN's and PBEsol's difference from HSE06 in a is this error in the core's treatment, so b and the atoms' spins compare the functionals more fairly. The field gradients weren't tested in that way. Quadrupole couplings of B, Zn, Ga, Ge and In may be somewhat off. Searching 61 defects again, with three times the random moves, found a lower state at 7 of their 183 stable charges (4%).", "definitions": "Couplings are for H = S·A·I, with the state's whole spin S, and include the sign of the isotope's magnetic moment. The isotropic part a is the contact term. The axial part b is half of the dipolar principal value of largest size, so an axial tensor has a + 2b along its axis and a − b across it. At g = 2, 28.0 MHz splits a line by 1 mT. Vzz is the electric field gradient's principal value of largest size, and η is |Vxx − Vyy|/|Vzz|. In the methods other than HSE06, b and Vzz are from the principal values whose axes lie nearest to HSE06's. An atom's spin is the net spin, in electrons, of all the space that is nearer to it than to any other atom, so a vacancy's is shared among its neighbours. The parts by angular momentum are those within its PAW sphere, which misses much of a diffuse orbital and can take in some of a neighbour's. Places are in Å from the defect's middle. They and the axes are in the Cartesian frame of the primitive cell below. A small v is a vacancy.", "notes": ["The quadrupole coupling of Al may be somewhat too small, through its PAW file."], "structure_in_HSE06": {"in_words": "One Al lies on a 6-fold site of Sn, with 5 O at 1.92 to 1.97 Å and 1 N at 2.03 Å. One N lies on a 3-fold site of O, with 1 Al at 2.03 Å and 2 Sn at 2.11 Å. Those two atoms are 2.03 Å apart.", "atoms_as_element_x_y_z_spin": ["Al -0.72 -0.71 0.00 -0.01", "N 0.72 0.71 0.00 0.94", "O -2.08 -2.07 0.00 0.00", "O -1.57 0.22 1.51 0.01", "O 0.21 -1.57 -1.51 0.01", "O 0.21 -1.57 1.51 0.01", "O -1.57 0.22 -1.51 0.01", "Sn 1.70 1.69 1.59 -0.01", "Sn 1.70 1.69 -1.59 -0.01", "O 2.66 2.65 0.00 0.00"]}, "spin_on_all_atoms_by_element": {"HSE06": {"Al": -0.01, "N": 0.94, "O": 0.08, "Sn": -0.01}, "DD-PBE0": {"Al": -0.01, "N": 0.94, "O": 0.08, "Sn": -0.01}, "r²SCAN": {"Al": -0.01, "N": 0.92, "O": 0.1, "Sn": -0.01}, "PBEsol": {"Al": -0.01, "N": 0.87, "O": 0.15, "Sn": -0.01}}, "isotopes": {"¹⁴N": {"I": "1", "γ/2π_MHz/T": 3.078, "Q_barn": 0.02044, "natural_abundance_percent": 99.632, "tests_on_radicals": {"with s-like spin": {"all_electron_a_in_HSE06_MHz": 127, "VASP's_error_percent": {"HSE06": 2, "r²SCAN": 13, "PBEsol": 5}}, "with pure p spin": {"all_electron_a_in_HSE06_MHz": 26.2, "VASP's_error_percent": {"HSE06": 6, "r²SCAN": 67, "PBEsol": 22}}, "VASP's_error_in_b_in_HSE06_percent": 3}}, "²⁷Al": {"I": "5/2", "γ/2π_MHz/T": 11.103, "Q_barn": 0.1466, "natural_abundance_percent": 100.0, "tests_on_radicals": {"with s-like spin": {"all_electron_a_in_HSE06_MHz": 640, "VASP's_error_percent": {"HSE06": -1, "r²SCAN": -5, "PBEsol": 0}}, "with pure p spin": {"all_electron_a_in_HSE06_MHz": -118, "VASP's_error_percent": {"HSE06": 4, "r²SCAN": 11, "PBEsol": -4}}, "VASP's_error_in_b_in_HSE06_percent": 0}}, "¹¹⁹Sn": {"I": "1/2", "γ/2π_MHz/T": -15.966, "natural_abundance_percent": 8.59, "tests_on_radicals": {"with s-like spin": {"all_electron_a_in_HSE06_MHz": -4108, "VASP's_error_percent": {"HSE06": -2, "r²SCAN": -3, "PBEsol": 4}}, "with pure p spin": {"all_electron_a_in_HSE06_MHz": -1134, "VASP's_error_percent": {"HSE06": -9, "r²SCAN": -22, "PBEsol": 8}}, "VASP's_error_in_b_in_HSE06_percent": 0}}, "¹⁷O": {"I": "5/2", "γ/2π_MHz/T": -5.774, "Q_barn": -0.0256, "natural_abundance_percent": 0.038, "tests_on_radicals": {"with s-like spin": {"all_electron_a_in_HSE06_MHz": -275, "VASP's_error_percent": {"HSE06": 3, "r²SCAN": 15, "PBEsol": 6}}, "with pure p spin": {"all_electron_a_in_HSE06_MHz": -58.8, "VASP's_error_percent": {"HSE06": 5, "r²SCAN": 69, "PBEsol": 19}}, "VASP's_error_in_b_in_HSE06_percent": 2}}}, "about_the_shells": "No symmetry was imposed on the runs. The approximate point group has those of the crystal's operations that keep the nearby atoms within 0.07 Å (0.2 Å in a flexible network, if its bonds match), and the main spins and their couplings within 15%, in HSE06 or on a mesh if one was run. Spins and tensors are averaged over it, since the supercell and its k-point often have less symmetry than the defect. Where they split like nuclei by more than that, the group found is too low. A shell is the nuclei of one element that lie about as far from the defect's middle and whose principal values match within about 5% of the largest, by symmetry or by chance. Its values are their mean, and its place, neighbours and axis are those of one of them. Only the defect's own atoms, those with the most spin and the most strongly coupled are given, and none that lies nearly as close to the defect's image in the next cell. The values are for one frozen structure, whose spin can be gathered on fewer atoms than ESR finds. A real centre that hops or tunnels between like distortions shows their average, and one on another of the host's sites may differ.", "approximate_point_group": "C2v", "shells": [{"nucleus": "¹⁴N", "count": 1, "role": "the defect's own and the one with the most spin in HSE06", "place_Å": "0.72 0.71 0.00", "neighbours": "1 Al at 2.03 Å and 2 Sn at 2.11 Å", "spin_on_each_atom": {"HSE06": 0.937, "DD-PBE0": 0.935, "r²SCAN": 0.922, "PBEsol": 0.866}, "spin_in_its_sphere_in_HSE06": {"s": 0.022, "p": 0.585}, "isotropic_a_MHz": {"HSE06": 28.4, "DD-PBE0": 28.1, "r²SCAN": 55.8, "PBEsol": 21.1}, "core's_part_of_a_in_HSE06_MHz": -42.7, "axial_b_MHz": {"HSE06": 41.1, "DD-PBE0": 41.2, "r²SCAN": 41.1, "PBEsol": 37.8}, "principal_values_in_HSE06_MHz": [111, -13.4, -12.0], "axis_of_b_in_HSE06": "0.71 -0.71 0.00", "quadrupole_coupling_eQVzz/h_MHz": {"HSE06": 4.33, "DD-PBE0": 4.34, "r²SCAN": 4.27, "PBEsol": 3.76}, "η_in_HSE06": 0.26}, {"nucleus": "²⁷Al", "count": 1, "role": "the defect's own", "place_Å": "-0.72 -0.71 0.00", "from_the_nearest_atom_with_the_most_spin_Å": 2.03, "neighbours": "5 O at 1.92 to 1.97 Å and 1 N at 2.03 Å", "spin_on_each_atom": {"HSE06": -0.005, "DD-PBE0": -0.005, "r²SCAN": -0.007, "PBEsol": -0.005}, "spin_in_its_sphere_in_HSE06": {"s": -0.003, "p": -0.004, "d": -0.001}, "isotropic_a_MHz": {"HSE06": -24.3, "DD-PBE0": -24.2, "r²SCAN": -25.3, "PBEsol": -21.9}, "axial_b_MHz": {"HSE06": 0.59, "DD-PBE0": 0.59, "r²SCAN": 0.42, "PBEsol": 0.65}, "principal_values_in_HSE06_MHz": [-24.9, -24.8, -23.1], "axis_of_b_in_HSE06": "0.71 0.71 0.00", "quadrupole_coupling_eQVzz/h_MHz": {"HSE06": 4.0, "DD-PBE0": 4.0, "r²SCAN": 3.85, "PBEsol": 3.99}, "η_in_HSE06": 0.62}, {"nucleus": "¹¹⁹Sn", "count": 2, "place_Å": "1.70 1.69 -1.59", "from_the_nearest_atom_with_the_most_spin_Å": 2.11, "neighbours": "5 O at 2.07 to 2.09 Å and 1 N at 2.11 Å", "spin_on_each_atom": {"HSE06": -0.005, "DD-PBE0": -0.005, "r²SCAN": -0.006, "PBEsol": -0.005}, "spin_in_its_sphere_in_HSE06": {"s": -0.01, "p": -0.008, "d": 0.003, "f": 0.004}, "isotropic_a_MHz": {"HSE06": 473, "DD-PBE0": 466, "r²SCAN": 512, "PBEsol": 486}, "axial_b_MHz": {"HSE06": 11.5, "DD-PBE0": 11.3, "r²SCAN": 12.1, "PBEsol": 9.0}, "principal_values_in_HSE06_MHz": [495, 464, 458], "axis_of_b_in_HSE06": "-0.53 -0.53 0.66"}, {"nucleus": "¹¹⁹Sn", "count": 1, "place_Å": "4.09 4.11 0.00", "from_the_nearest_atom_with_the_most_spin_Å": 4.78, "neighbours": "6 O at 2.04 to 2.07 Å", "spin_on_each_atom": {"HSE06": -0.001, "DD-PBE0": -0.001, "r²SCAN": -0.001, "PBEsol": -0.001}, "spin_in_its_sphere_in_HSE06": {"s": -0.001}, "isotropic_a_MHz": {"HSE06": 31.7, "DD-PBE0": 31.3, "r²SCAN": 42.3, "PBEsol": 52.4}, "axial_b_MHz": {"HSE06": 0.79, "DD-PBE0": 0.79, "r²SCAN": 0.86, "PBEsol": 0.79}, "principal_values_in_HSE06_MHz": [33.2, 30.9, 30.8], "axis_of_b_in_HSE06": "0.71 0.71 0.00"}, {"nucleus": "¹⁷O", "count": 1, "place_Å": "2.66 2.65 0.00", "from_the_nearest_atom_with_the_most_spin_Å": 2.74, "neighbours": "3 Sn at 2.04 to 2.09 Å", "spin_on_each_atom": {"HSE06": -0.002, "DD-PBE0": -0.002, "r²SCAN": -0.001, "PBEsol": 0.002}, "spin_in_its_sphere_in_HSE06": {"s": -0.001, "p": -0.001}, "isotropic_a_MHz": {"HSE06": 7.2, "DD-PBE0": 7.08, "r²SCAN": 7.47, "PBEsol": 7.64}, "core's_part_of_a_in_HSE06_MHz": -0.05, "axial_b_MHz": {"HSE06": -1.06, "DD-PBE0": -1.06, "r²SCAN": -1.27, "PBEsol": -1.65}, "principal_values_in_HSE06_MHz": [8.59, 7.93, 5.07], "axis_of_b_in_HSE06": "0.71 -0.71 0.00", "quadrupole_coupling_eQVzz/h_MHz": {"HSE06": 6.24, "DD-PBE0": 6.22, "r²SCAN": 5.95, "PBEsol": 6.02}, "η_in_HSE06": 0.17}, {"nucleus": "¹⁷O", "count": 4, "place_Å": "0.21 -1.57 1.51", "from_the_nearest_atom_with_the_most_spin_Å": 2.79, "neighbours": "1 Al at 1.97 Å and 2 Sn at 2.04 to 2.05 Å", "spin_on_each_atom": {"HSE06": 0.01, "DD-PBE0": 0.01, "r²SCAN": 0.013, "PBEsol": 0.021}, "spin_in_its_sphere_in_HSE06": {"p": 0.009}, "isotropic_a_MHz": {"HSE06": -2.83, "DD-PBE0": -2.78, "r²SCAN": -3.29, "PBEsol": -2.5}, "core's_part_of_a_in_HSE06_MHz": 1.52, "axial_b_MHz": {"HSE06": -2.18, "DD-PBE0": -2.19, "r²SCAN": -2.65, "PBEsol": -3.62}, "principal_values_in_HSE06_MHz": [-7.19, -0.7, -0.6], "axis_of_b_in_HSE06": "0.46 0.72 -0.51", "quadrupole_coupling_eQVzz/h_MHz": {"HSE06": 5.99, "DD-PBE0": 5.97, "r²SCAN": 5.69, "PBEsol": 5.66}, "η_in_HSE06": 0.43}, {"nucleus": "¹⁷O", "count": 4, "place_Å": "0.27 3.20 -1.60", "from_the_nearest_atom_with_the_most_spin_Å": 2.99, "neighbours": "3 Sn at 2.06 to 2.08 Å", "spin_on_each_atom": {"HSE06": 0.01, "DD-PBE0": 0.01, "r²SCAN": 0.011, "PBEsol": 0.014}, "spin_in_its_sphere_in_HSE06": {"p": 0.007}, "isotropic_a_MHz": {"HSE06": -2.25, "DD-PBE0": -2.24, "r²SCAN": -2.46, "PBEsol": -0.89}, "core's_part_of_a_in_HSE06_MHz": 1.21, "axial_b_MHz": {"HSE06": -1.95, "DD-PBE0": -1.96, "r²SCAN": -2.24, "PBEsol": -2.47}, "principal_values_in_HSE06_MHz": [-6.14, -0.43, -0.17], "axis_of_b_in_HSE06": "0.03 0.85 -0.53", "quadrupole_coupling_eQVzz/h_MHz": {"HSE06": 6.52, "DD-PBE0": 6.5, "r²SCAN": 6.24, "PBEsol": 6.35}, "η_in_HSE06": 0.05}, {"nucleus": "¹⁷O", "count": 2, "place_Å": "0.80 0.79 3.22", "from_the_nearest_atom_with_the_most_spin_Å": 3.22, "neighbours": "3 Sn at 2.05 to 2.07 Å", "spin_on_each_atom": {"HSE06": -0.003, "DD-PBE0": -0.003, "r²SCAN": -0.004, "PBEsol": -0.004}, "spin_in_its_sphere_in_HSE06": {"p": -0.002}, "isotropic_a_MHz": {"HSE06": 2.62, "DD-PBE0": 2.55, "r²SCAN": 2.77, "PBEsol": 2.6}, "core's_part_of_a_in_HSE06_MHz": -0.39, "axial_b_MHz": {"HSE06": 0.32, "DD-PBE0": 0.32, "r²SCAN": 0.33, "PBEsol": 0.29}, "principal_values_in_HSE06_MHz": [3.25, 2.36, 2.23], "axis_of_b_in_HSE06": "-0.45 -0.45 0.77", "quadrupole_coupling_eQVzz/h_MHz": {"HSE06": 6.34, "DD-PBE0": 6.32, "r²SCAN": 6.07, "PBEsol": 6.23}, "η_in_HSE06": 0.22}], "agreement_between_methods": {"about": "Each is against HSE06. The overlap is 1 − Σ|s − s′|/Σ(|s| + |s′|) over all atoms, and is 1 where their spins are the same. The counts and the mean are over the shells above that have a principal value of 5 MHz or more in HSE06, and the mean is of the changes' sizes, in the principal value whose axis lies nearest to that of HSE06's largest. DD-PBE0 has nearly HSE06's share of exact exchange in this host, so their agreement is little test.", "DD-PBE0": {"overlap_of_the_atoms'_spins": 1.0, "shells_with_the_same_sign_of_a": "7 of 7", "same_strongest_shell": true, "mean_change_in_the_largest_principal_value_percent": 1}, "r²SCAN": {"overlap_of_the_atoms'_spins": 0.98, "shells_with_the_same_sign_of_a": "7 of 7", "same_strongest_shell": true, "mean_change_in_the_largest_principal_value_percent": 15}, "PBEsol": {"overlap_of_the_atoms'_spins": 0.93, "shells_with_the_same_sign_of_a": "7 of 7", "same_strongest_shell": true, "mean_change_in_the_largest_principal_value_percent": 20}}, "host_crystal": {"space_group": "P4_2/mnm", "primitive_cell_Å": ["0.0000 0.0000 3.2007", "4.7596 0.0000 0.0000", "0.0000 4.7596 0.0000"], "supercell_matrix": [[-2, 2, -1], [2, -1, -2], [-2, -2, 1]], "nearest_image_Å": 12.4}, "run_times": ["a rough start in PBEsol or PBEsol+U, an HSE06 relaxation, and the couplings in HSE06 and then in the three other methods, in VASP (120 atoms): 4,426 s on 16 vCPUs (AMD EPYC)."]}